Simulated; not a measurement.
{"subject": "A step of wet etching: the Hf–O bond of Hf(OH)F₂–OHf(OH)₃, attacked in water by OH⁻, with 3 further water molecules", "context": "The cluster is a free molecule that stands for one site of HfO₂, with no lattice to hold it. A metal starts with at most four neighbours here, fewer than it has in many solids, and so may react far more easily than its film. Its levels include its uptake of water, which is taken to be fast, so they aren't like for like with a nonmetal's. It can take up only the case's own few waters, which it shares with any second metal, so it may still have too few. The etchant is met in TMAH, KOH and ammonia baths. Clusters and etchants are crossed systematically, so this needn't be a workable etch, and one step's rate isn't a film's etch rate.", "cluster_smiles": "[OH][Hf]([OH])([OH])[O:2][Hf:1]([OH])([F])[F]", "etchant_smiles": "[OH-:3]", "numbered_atoms": "1 is the centre, 2 leaves it, and 3 or an atom like it attacks. Protons on N, O, S and halogens are free to move, so the names are of the starting forms.", "total_charge": -1, "method": {"search": "A learned potential (OrbMol-v2), with a correction for the solvent that we fitted to DFT, searched at random for the complexes, intermediates and saddles, with protons passing directly or by way of the other molecules. It kept only paths on which the named etchant breaks the named bond, though a water may bind the centre too, and which leave the cluster's other bonds whole. So an attack by another of the molecules, on another bond or on a capping group may be faster. It also left out structures with a further bridge to a metal, which can be much lower. Most of that search ran on a quicker network that we taught to copy the potential, which then refined the lowest. A second search tried more of the waters on each metal, and other ways of sharing them and their protons, at the minima and saddles of the likelier paths, and a third did so again at those that then seemed to decide the barrier. DFT converged those that seemed clearly lower, and ωB97M-V chose among them. B3LYP-D4 binds each of a metal's ligands about 10 kJ/mol more weakly than ωB97M-V. That, and its liking for H₃O⁺, were then allowed for in choosing those forms, the paths and the side wells. All structures are closed shells, so no path by way of radicals, or of the solid's own electrons and holes, was searched.", "structures_and_vibrations": "B3LYP-D4 in PySCF, in a C-PCM continuum of water with SMD's radii (but at least 2 Å for metals), then converged the lowest candidates, followed each saddle downhill to both its ends by relaxations in short steps, and gave the vibrations, by differences of its forces. Its basis is def2-SVP on H to F, and def2-TZVP on heavier atoms without the main groups' f functions, with diffuse functions on N, chalcogens and halogens. Every structure, vibration and energy here is from DFT or beyond. ", "energies": "Final energies are single points by PySCF, in the def2-TZVPD basis with density fitting, in SMD's continuum of water at 25 °C, with SMD18's radii for Br and I and at least 2 Å for each metal. Elements past Kr have def2's scalar-relativistic core potentials, and there is no other relativity, no spin–orbit coupling and no counterpoise correction. The second continuum is C-PCM, with 1.2 times the van der Waals radii (1.32 Å for H, and at least 2.4 Å for metals) and no surface tensions. The values in a vacuum are on the same structures. There most ions with two or more negative charges don't bind their last electrons, which only the basis holds in. CCSD(T) is a composite estimate of its basis limit in a vacuum, with ωB97M-V's solvation energy added: Hartree–Fock in quadruple zeta, MP2's correlation extrapolated from triple and quadruple zeta (both by PySCF), and Psi4's DLPNO-CCSD(T) less its local MP2 in triple zeta, with its normal cut-offs, but for a tight one on pairs and looser ones on triples. The bases are jun-cc-pV(n+d)Z for H, B to F and Al to Cl, cc-pwCVnZ for the d block, and aug-cc-pwCVnZ less its highest diffuse shell for the heavier p block, with core potentials from Cu on. The d block's outer cores and the heavier p block's d shells are correlated, and other cores are frozen. On 14 small reactions of ours, the local approximation was 0.014 eV (0.6% of their mean size) from canonical CCSD(T) on average, and at most 0.04 eV (3%), and bound every complex a little too weakly.", "charges_and_bond_orders": "Charges, Wiberg's bond orders (both in intrinsic atomic orbitals) and frontier levels are ωB97M-V's in SMD. Atoms are numbered by their lines in that point's own structure, and angles are in degrees.", "free_energies": "A free energy adds to each method's energy the zero-point and thermal terms of a rigid rotor and harmonic oscillator, with Grimme's free-rotor entropy for soft modes, at 1 mol/L. Each state is the lowest arrangement that was found for it, with no symmetry number or entropy of conformers, so values are for one bond. Changes of conformer and of hydrogen bonds, the moves of protons away from an intermediate's centre or within the reactants' and products' complexes, and a metal's uptake of water are all taken to be fast.", "barriers_and_rates": "The barrier is the largest rise in free energy along the path, from the separate reactants, their complex, or any intermediate that is reached before that rise's top. B3LYP-D4, with estimated thermal terms, judges which minima off the path are so reached. But where such a minimum seemed deep enough to raise the barrier, and its way in lay within about 30 kJ/mol of that top, ωB97M-V at 25 °C settles it for all methods. Every method's barrier is along the path that is lowest by ωB97M-V, which needn't be its own lowest. Rates are Eyring's, with no tunnelling or recrossing. The continuum is that of pure water at 25 °C at every temperature, which is a rough stand-in for a hot or concentrated bath, and its own entropy is counted in the energy. Bringing molecules together costs a gas's entropy here, so a barrier from the separate reactants probably grows too fast with temperature, by roughly 15 kJ/mol in 100 K, and these rates give no reliable activation energy."}, "known_errors": "These calculations missed their check against measurements, in every method. On 31 measured rates of molecules in water, ωB97M-V's barriers are 13 kJ/mol (17%) off on average, which is over a hundredfold in rate. It orders 49 of 53 clearly different pairs of molecules' rates rightly, but its differences are about as far off as the measured ones are large. Against 19 etch rates of Si, Ge and their compounds, each taken as one site's barrier, it's 27 kJ/mol (30%) off, and orders only 16 of 21 clear pairs rightly, so it doesn't predict selectivities. Its 22 activation energies are 30 kJ/mol (51%) too low on average. No molecule tested an oxidation, fluoride's attack on Si, or any bond of Si or Ge but Si–O, and nothing tested HfO₂, ZrO₂, a low-k film or any III–V compound but AlN. For metals, ωB97M-V's barriers are 15 kJ/mol (29%) too low on average for eight exchanges on dissolved Al and Ga. Against nine etch rates of metals' oxides they are 44 (54%) too low, and order only 8 of 14 clear pairs rightly. Water's own path also runs in such a bath, so a barrier above water's doesn't mean that this etchant slows the step. In our own tests, three new searches in place of the one, with an earlier and less thorough way of following them up, moved 102 barriers by 4 kJ/mol (6%) on average, 13 of them by over 10, and by at most 26. Converging and vibrating the structures again in a triple-zeta basis on every atom moved 21 smaller cases' barriers by 1.2 kJ/mol (1.4%) on average, and by at most 4. The forces leave out the grid's response. Adding it, on a finer grid, moved 34 structures' free energies by 0.3 kJ/mol on average (0.4% of a typical barrier), and by at most 3.", "separate_reactants": {"about": "The zero of every level is the cluster alone at 1 mol/L, and the etchant together with its waters at 1 mol/L, each in the continuum. Its metal has taken up no more water there, so the other levels include any that it then binds.", "cluster": {"centre": "Hf6", "centre's_charge": 1.98, "centre's_neighbours": [{"atoms": "Hf6–O5", "group": "O(Hf), which leaves", "length_ang": 1.943, "bond_order": 0.97, "charge": -0.85, "hydrogen_bonds_accepted": 0}, {"atoms": "Hf6–O7", "group": "OH", "length_ang": 1.971, "bond_order": 0.9, "charge": -0.88, "hydrogen_bonds_accepted": 0, "angle_from_the_leaving_atom": 102}, {"atoms": "Hf6–F8", "group": "F", "length_ang": 1.971, "bond_order": 0.71, "charge": -0.57, "hydrogen_bonds_accepted": 0, "angle_from_the_leaving_atom": 109}, {"atoms": "Hf6–F9", "group": "F", "length_ang": 1.972, "bond_order": 0.71, "charge": -0.57, "hydrogen_bonds_accepted": 0, "angle_from_the_leaving_atom": 110}], "highest_filled_eV": -11.119, "lowest_empty_eV": 0.502, "imaginary_modes_counted_as_real_per_cm": ["1i"]}, "etchant_with_its_waters": {"molecules": "OH⁻ + 3 H₂O", "highest_filled_eV": -9.85}}, "mechanism": "hydrolysis, in which the metal's uptake of water isn't counted as a step of its own", "lowest_path_found": [{"point": "the reactants' complex", "molecules": "Hf₂H₁₁O₉F₂⁻", "free_energy_at_25_C_kJ_per_mol": {"ωB97M-V": -178.3, "PBE0-D3(BJ)": -141.6, "r²SCAN-D4": -163.3, "LC-ωPBE-D3(BJ)": -169.6, "ωB97M-V in C-PCM": -248.0}, "energy_without_thermal_terms_by_ωB97M-V_kJ_per_mol": -255.5, "centre": "Hf6", "centre's_charge": 1.76, "centre's_neighbours": [{"atoms": "Hf6–O5", "group": "OH(Hf), which leaves", "length_ang": 2.224, "bond_order": 0.42, "charge": -0.83, "hydrogen_bonds_accepted": 0}, {"atoms": "Hf6–O7", "group": "OH", "length_ang": 2.105, "bond_order": 0.59, "charge": -0.87, "hydrogen_bonds_accepted": 1, "angle_from_the_leaving_atom": 83}, {"atoms": "Hf6–F8", "group": "F", "length_ang": 2.033, "bond_order": 0.61, "charge": -0.62, "hydrogen_bonds_accepted": 0, "angle_from_the_leaving_atom": 88}, {"atoms": "Hf6–F9", "group": "F", "length_ang": 2.039, "bond_order": 0.59, "charge": -0.63, "hydrogen_bonds_accepted": 0, "angle_from_the_leaving_atom": 87}, {"atoms": "Hf6–O10", "group": "OH", "length_ang": 2.112, "bond_order": 0.58, "charge": -0.88, "hydrogen_bonds_accepted": 1, "angle_from_the_leaving_atom": 88}, {"atoms": "Hf6–O13", "group": "OH", "length_ang": 2.041, "bond_order": 0.77, "charge": -0.91, "hydrogen_bonds_accepted": 0, "angle_from_the_leaving_atom": 177}]}, {"point": "saddle 1", "what": "Between the two ends of its descents, Hf6–O5 breaks.", "unstable_mode_per_cm": "70i", "that_mode_mostly_changes": ["O5–Hf6"], "free_energy_at_25_C_kJ_per_mol": {"ωB97M-V": -113.4, "PBE0-D3(BJ)": -83.0, "r²SCAN-D4": -103.4, "LC-ωPBE-D3(BJ)": -103.5, "ωB97M-V in C-PCM": -172.7}, "energy_without_thermal_terms_by_ωB97M-V_kJ_per_mol": -196.3, "centre": "Hf6", "centre's_charge": 1.85, "centre's_neighbours": [{"atoms": "Hf6–O5", "group": "OH(Hf), which leaves", "length_ang": 3.322, "bond_order": 0.05, "charge": -0.9, "hydrogen_bonds_accepted": 0}, {"atoms": "Hf6–O7", "group": "OH", "length_ang": 2.06, "bond_order": 0.67, "charge": -0.87, "hydrogen_bonds_accepted": 1, "angle_from_the_leaving_atom": 77}, {"atoms": "Hf6–F8", "group": "F", "length_ang": 2.021, "bond_order": 0.63, "charge": -0.61, "hydrogen_bonds_accepted": 0, "angle_from_the_leaving_atom": 84}, {"atoms": "Hf6–F9", "group": "F", "length_ang": 2.016, "bond_order": 0.61, "charge": -0.6, "hydrogen_bonds_accepted": 1, "angle_from_the_leaving_atom": 59}, {"atoms": "Hf6–O10", "group": "OH", "length_ang": 1.992, "bond_order": 0.88, "charge": -0.86, "hydrogen_bonds_accepted": 0, "angle_from_the_leaving_atom": 172}, {"atoms": "Hf6–O13", "group": "OH", "length_ang": 2.078, "bond_order": 0.64, "charge": -0.87, "hydrogen_bonds_accepted": 1, "angle_from_the_leaving_atom": 81}]}, {"point": "the products' complex", "molecules": "HfH₆O₄F₂ + HfH₅O₅⁻", "free_energy_at_25_C_kJ_per_mol": {"ωB97M-V": -125.4, "PBE0-D3(BJ)": -99.2, "r²SCAN-D4": -117.8, "LC-ωPBE-D3(BJ)": -117.2, "ωB97M-V in C-PCM": -190.7}, "energy_without_thermal_terms_by_ωB97M-V_kJ_per_mol": -201.3, "centre": "Hf6", "centre's_charge": 1.75, "centre's_neighbours": [{"atoms": "Hf6–O5", "group": "OH(Hf), which leaves", "length_ang": 4.281, "bond_order": 0, "charge": -0.86, "hydrogen_bonds_accepted": 1}, {"atoms": "Hf6–O7", "group": "OH₂", "length_ang": 2.297, "bond_order": 0.33, "charge": -0.73, "hydrogen_bonds_accepted": 0}, {"atoms": "Hf6–F8", "group": "F", "length_ang": 2.007, "bond_order": 0.65, "charge": -0.6, "hydrogen_bonds_accepted": 0}, {"atoms": "Hf6–F9", "group": "F", "length_ang": 2.036, "bond_order": 0.58, "charge": -0.63, "hydrogen_bonds_accepted": 0}, {"atoms": "Hf6–O10", "group": "OH₂", "length_ang": 2.251, "bond_order": 0.37, "charge": -0.74, "hydrogen_bonds_accepted": 0}, {"atoms": "Hf6–O11", "group": "OH", "length_ang": 1.984, "bond_order": 0.89, "charge": -0.88, "hydrogen_bonds_accepted": 0}, {"atoms": "Hf6–O13", "group": "OH", "length_ang": 2.025, "bond_order": 0.8, "charge": -0.89, "hydrogen_bonds_accepted": 0}]}], "barrier": {"at_25_C_kJ_per_mol": {"ωB97M-V": 64.8, "PBE0-D3(BJ)": 58.6, "r²SCAN-D4": 59.9, "LC-ωPBE-D3(BJ)": 66.1, "ωB97M-V in C-PCM": 75.4}, "range_over_the_methods_kJ_per_mol": 16.8, "that_range_as_percent_of_ωB97M-V's_barrier": 26, "by_ωB97M-V_it_runs": "from the reactants' complex to saddle 1", "its_parts_by_ωB97M-V_kJ_per_mol": {"energy_in_a_vacuum": 58.6, "the_continuum": 0.7, "zero_point_energy": 2.6, "thermal_enthalpy": -2.5, "minus_T_times_entropy": 5.5}, "the_same_rise_by_the_structures'_B3LYP-D4_kJ_per_mol": 56.7}, "rates": [{"celsius": 25, "barrier_by_ωB97M-V_kJ_per_mol": 64.8, "log10_of_the_rate_per_second_with_1_mol_per_L_of_etchant": {"ωB97M-V": 1.4, "PBE0-D3(BJ)": 2.5, "r²SCAN-D4": 2.3, "LC-ωPBE-D3(BJ)": 1.2, "ωB97M-V in C-PCM": -0.4}}, {"celsius": 80, "barrier_by_ωB97M-V_kJ_per_mol": 65.8, "log10_of_the_rate_per_second_with_1_mol_per_L_of_etchant": {"ωB97M-V": 3.1, "PBE0-D3(BJ)": 4.1, "r²SCAN-D4": 3.9, "LC-ωPBE-D3(BJ)": 3.0, "ωB97M-V in C-PCM": 1.6}}], "net_reaction": {"about": "That bond's reaction with the neutral reagent, between separate molecules in the continuum with no explicit water, each at 1 mol/L but for water, which is pure. Against eight measured equilibria, ωB97M-V's net reactions are 28 kJ/mol (109%) too favourable for the four in which HF replaces a borate's OH, and 6 (47%) off on average for the rest.", "smiles": "O + [OH][Hf]([OH])([OH])[O][Hf]([OH])([F])[F] >> [OH][Hf]([OH])([F])[F] + [OH][Hf]([OH])([OH])[OH]", "free_energy_at_25_C_kJ_per_mol": {"ωB97M-V": 4.8, "PBE0-D3(BJ)": 6.9, "r²SCAN-D4": 7.0, "LC-ωPBE-D3(BJ)": 3.9, "CCSD(T)": 12.1, "ωB97M-V in C-PCM": -0.6}, "energy_without_thermal_terms_by_ωB97M-V_kJ_per_mol": 40.9}, "starts_in_the_search": 11502, "series": ["M(OH)F₂–OM(OH)₃, in which what changes is the element M", "Hf(OH)F₂–OHf(OH)₃ with each etchant"], "structures_ang": {"the separate cluster": ["O 1.683 0.067 -0.685", "Hf -0.242 -0.059 -1.223", "O -0.786 1.502 -2.319", "O -0.652 -1.761 -2.159", "O -1.192 -0.038 0.526", "Hf -0.588 0.004 2.372", "O 1.368 0.144 2.162", "F -1.040 -1.706 3.243", "F -1.284 1.608 3.284", "H 2.404 -0.442 -1.083", "H -0.493 2.421 -2.253", "H -0.869 -1.860 -3.098", "H 1.692 0.121 1.233"], "the reactants' complex": ["O 1.736 -1.217 2.581", "Hf 0.436 -1.608 1.084", "O 1.762 -0.662 -0.491", "O 1.271 -3.333 0.429", "O -0.338 0.420 1.105", "Hf -0.758 2.105 -0.284", "O -1.666 0.585 -1.423", "F -2.455 2.468 0.775", "F 0.258 3.303 1.015", "O 1.074 1.667 -1.238", "O -1.049 -1.736 -0.635", "O -0.990 -2.425 2.266", "O -1.234 3.598 -1.592", "H 1.729 -0.420 3.129", "H 1.997 -1.198 -1.263", "H 1.905 -3.438 -0.293", "H -1.797 0.698 -2.375", "H 1.523 0.283 -0.832", "H -0.567 0.667 2.015", "H -1.326 -0.819 -1.027", "H -1.844 -2.734 1.934", "H -0.784 -2.298 -1.379", "H -0.700 3.814 -2.368", "H 1.817 2.278 -1.135"], "saddle 1": ["O 2.766 0.462 2.049", "Hf 1.815 1.056 0.327", "O 1.781 3.056 0.697", "O -0.110 0.915 1.578", "O 0.551 1.055 -1.287", "Hf -2.195 -0.813 -1.217", "O -2.390 0.367 0.461", "F -2.976 0.691 -2.318", "F -0.809 -1.056 -2.660", "O -3.772 -2.011 -1.425", "O 1.503 -1.219 0.076", "O 3.548 1.064 -0.745", "O -0.963 -2.032 -0.071", "H 2.814 -0.422 2.435", "H 1.066 3.486 1.185", "H -1.010 0.703 1.160", "H -2.943 1.160 0.410", "H -1.232 -2.229 0.838", "H 0.393 0.336 -1.916", "H 1.955 -1.786 0.718", "H 3.539 1.221 -1.699", "H 0.547 -1.558 0.015", "H -0.069 0.447 2.424", "H -3.812 -2.895 -1.033"], "the products' complex": ["O -0.342 -1.712 0.724", "Hf 0.322 -0.421 2.255", "O 1.033 0.670 3.813", "O -1.369 0.700 2.016", "O 1.873 0.116 1.002", "Hf -0.550 0.975 -2.421", "O 1.532 0.825 -1.462", "F 0.019 2.798 -3.038", "F 0.460 0.031 -3.915", "O -0.771 -1.147 -1.703", "O -1.236 1.492 -0.632", "O 0.340 -2.051 3.491", "O -2.327 0.955 -3.391", "H -0.635 -2.617 0.891", "H -0.351 -1.837 -2.239", "H -1.513 1.455 2.604", "H 2.212 0.368 -1.979", "H -2.440 0.758 -4.331", "H -1.308 1.241 0.314", "H -0.594 -1.385 -0.707", "H 1.657 0.539 -0.493", "H 1.354 0.469 4.700", "H 2.563 0.685 1.374", "H 0.074 -2.908 3.129"]}, "run_times": ["search by a learned potential (OrbMol-v2) plus a model of solvation (24 atoms): 674 s on 32 vCPUs (AMD EPYC).", "convergence of saddles, with the descents to their ends, by B3LYP-D4 in C-PCM water, in PySCF (24 atoms): 958 s on 8 vCPUs (AMD EPYC).", "relaxation of the lowest candidates by B3LYP-D4 in C-PCM water, in PySCF, 3 runs (13 to 24 atoms): 387 to 746 s each on 8 vCPUs (AMD EPYC, Intel Xeon).", "search by a learned potential (OrbMol-v2) plus a model of solvation, 5 runs (11 to 24 atoms): 125 to 804 s each on 16 vCPUs (AMD EPYC).", "vibrations by B3LYP-D4 in C-PCM water, in PySCF, 4 runs (13 to 24 atoms): 261 to 1,413 s each on 16 vCPUs (AMD EPYC).", "def2-TZVPD single points in PySCF, in four functionals in SMD water, and in ωB97M-V also in C-PCM and a vacuum, 3 runs (24 atoms): 567 to 719 s each on 8 vCPUs (AMD EPYC).", "relaxation of the lowest candidates by B3LYP-D4 in C-PCM water, in PySCF, 4 runs (3 to 11 atoms): 17 to 189 s each on 4 vCPUs (AMD EPYC).", "vibrations by B3LYP-D4 in C-PCM water, in PySCF, 4 runs (3 to 11 atoms): 7 to 174 s each on 4 vCPUs (AMD EPYC).", "search by a learned potential (OrbMol-v2) plus a model of solvation, 3 runs (3 to 9 atoms): 10 to 290 s each on 4 vCPUs (AMD EPYC).", "def2-TZVPD single points in PySCF, in four functionals in SMD water, and in ωB97M-V also in C-PCM and a vacuum, 5 runs (3 to 13 atoms): 18 to 472 s each on 4 vCPUs (AMD EPYC)."]}